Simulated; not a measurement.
{"formula": "RbKS", "space_group": "Pnma", "property": "point defect", "of": {"defect": "Rb on K's site"}, "method": {"name": "HSE06 supercell at one k-point, with the atoms held where r²SCAN+rVV10 left them after a search in PBEsol, and corrected for its size", "program": "VASP 6.6.1, with our DFT code for the band gap and the permittivities, and pydefect 0.10.1 for the correction"}, "notes": ["Charges from +4 to −2 were calculated, in a supercell of 48 atoms whose images lie 12.4 Å apart. There, at one mean-value k-point, away from Γ, VASP relaxed 22 defect structures with PBEsol, and then, with r²SCAN+rVV10, the best at each charge that the defect held. A relaxation stops, often at its first step in the second functional, once it is predicted to gain under 4 meV more in the first or 8 meV in the second, and that gain is counted. One that runs out of steps may have up to 50 meV left. The size correction (after Kumagai and Oba) uses a static permittivity of 7.3 to 8.0 by axis.", "An electron that might trap itself beside it wasn't sought.", "The remaining notes are on the crystal's structure and ground state.", "The gap in r²SCAN+rVV10 is typically 20 to 30% too narrow, by our tests."], "caution": "Some of these results are doubtful; see the notes after them.", "values": {"stable_charges": null, "transition_levels": null}, "structure": {"cell": {"a": 8.135, "b": 4.977, "c": 9.38}, "sites": [["Rb", "4c", 0.0209, 0.25, 0.1821], ["K", "4c", 0.1502, 0.25, 0.576], ["S", "4c", 0.2635, 0.25, 0.8923]], "relaxed_in": "r²SCAN+rVV10", "starting_structure": "a calculated one from the Materials Project"}, "ground_state": {"method": "r²SCAN+rVV10", "program": "our DFT code", "energy_above_hull_meV_per_atom": 0, "magnetic_order": "none"}, "notes_on_the_results": {"notes": ["VASP then ran HSE06 on two of the defect's structures and on the perfect cell, with the atoms held. Those are the states that were stable in r²SCAN or might become so, and the hybrid hasn't tested any other charge. The valence-band top is the perfect cell's highest level, moved by r²SCAN's step from its k-point to the true top, and the gap of 3.4 eV is HSE06's by our DFT code.", "Its levels in HSE06 aren't settled, since not every run finished soundly.", "Counting from the valence-band top, the study from r²SCAN+rVV10's energies, in the same gap, has (+1/0) at 0.32 eV. That study's energy at a charge of +1 isn't plain r²SCAN's, whose self-interaction tends to spread a carrier. The trapped hole's energy is taken from its orbital, as calculated in the same structure without that carrier. Not all of that study's levels are settled.", "These further numbers aren't settled. HSE06 has only a state at a charge of 0, and so no level.", "The remaining notes are on the crystal's structure and ground state.", "Learned potentials relaxed some other structures of this formula and put them higher, and DFT didn't calculate them, so one may still be lower."], "on_the_method": {"known_error": "This sort of defect wasn't checked systematically, but donors' levels deeper than 0.1 eV were 0.3 eV from measured ones on average, and anion vacancies' 0.5 eV."}}, "run_times": {"this_property": ["Our DFT code, r²SCAN single point, 2 runs (12 atoms): 12 s (24 k-points) and 26 s (108 k-points) on 4 vCPUs (AMD EPYC).", "Our DFT code, r²SCAN single point with band energies (12 atoms, 24 k-points, bands at 54 k-points): 8 s on 16 vCPUs (AMD EPYC).", "Our DFT code, r²SCAN single point with band energies (12 atoms, 24 k-points, bands at 4 k-points): 13 s on 4 vCPUs (AMD EPYC).", "Our DFT code, HSE06 single point (12 atoms, 45 k-points): 69 s on 16 vCPUs (AMD EPYC).", "Our DFT code, r²SCAN single point with band energies (12 atoms, 54 k-points, bands at 4 k-points): 10 s on 4 vCPUs (AMD EPYC).", "Our DFT code, r²SCAN DFPT Γ-point phonons, permittivity and Born charges with their ground state (12 atoms, 54 k-points, further k-points of its own for the field's response): 37 s on 16 vCPUs (AMD EPYC).", "pydefect, finite-size charge corrections, 22 runs: 2 to 3 s each on 4 vCPUs (AMD EPYC), summing to 54 s.", "Its runs, timed or not, include those on the perfect crystal, and the semilocal search for the defect's structures."]}}